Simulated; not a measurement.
{"formula": "Li2CePaSe4", "space_group": "P2/m", "property": "orbital make-up of the electronic states", "method": {"name": "r²SCAN, with Löwdin's projections of the states", "program": "our DFT code", "known_error": "In our tests on 61 crystals, our DFT code and VASP agreed within 0.05 eV on a centre and 1 point on a share nine times in ten, but another choice of orbitals often changes a share by 10 to 60% of itself, and typically moves a centre by 0.1 eV, or by 0.3 for an early metal's d and 0.7 for a metal's p."}, "notes": ["Our DFT code projects the states on free atoms' orbitals, made orthogonal by Löwdin's method, and our own script averages over energy, so counts and shares are approximate.", "A shell's centre is the mean energy of the middle 80% of its filled states, over all its element's atoms, and its marks are the means around their 10% and 90% points. Its count includes its share of the bonds, so a formally empty shell has one too.", "Energies are from the Fermi level, and states are counted down to −12 eV, or −17 for Ce 5d, Pa 6d and Se 4p. A shell may have gaps between its marks, so its centre is a mean and needn't be a level. Weight in a distant band can pull a mark far out, and the centre too.", "In reality the 5f states of Pa are much changed by spin–orbit coupling and by correlation, which are left out, so their figures are only a rough guide.", "Densities of states are of both spins, and are converged to about 5%, except beside narrow peaks and in dips. Those at the Fermi level are averaged over about 0.1 eV, so beside a steep edge they take in its tail.", "The rest of the states lies in shells that aren't named, such as most elements' outer s, or in no orbital, as between the atoms. Most metals' empty p shells aren't projected on, so their neighbours' counts and shares take in part of that weight.", "The d shells of Ce and Pa are wide enough to take in part of the neighbours' states, so their weight in the filled states and at the Fermi level can be too high.", "These states are calculated without spin–orbit coupling, which would split Ce 4f and Se 4p.", "The remaining notes are on the crystal's structure and ground state.", "Few compounds of Pa have been made, so a missing competing phase is likelier than usual.", "r²SCAN leaves the 4f electron of trivalent Ce at the Fermi level, which can make an insulator a metal. A partly filled 4f shell has several states in r²SCAN, and a calculation can end in one that is up to 0.1 eV per atom above the lowest.", "A partly filled 5f shell has several states in r²SCAN, and a calculation can end in one that is up to 0.1 eV per atom above the lowest, with another gap and another ranking of the magnetic orders.", "r²SCAN puts the filled 5f levels of protactinium too high and the empty ones too low, which can close a gap, and then makes its magnetic order unreliable.", "r²SCAN can give a metal moments that are too large, or that the real one lacks, and can choose the wrong order."], "caution": "The crystal's structure or ground state is in some doubt; see the notes after the results.", "values": {"filled_shells": {"Ce 5d": {"electrons_per_atom": 1.8, "centre_eV": null, "lower_mark_eV": null, "upper_mark_eV": -1.8}, "Ce 4f": {"electrons_per_atom": 1.3, "centre_eV": -0.67, "lower_mark_eV": -2.7, "upper_mark_eV": -0.3}, "Pa 6d": {"electrons_per_atom": 2.4, "centre_eV": null, "lower_mark_eV": null, "upper_mark_eV": -1.3}, "Pa 5f": {"electrons_per_atom": 1.9, "centre_eV": -0.93, "lower_mark_eV": -3.5, "upper_mark_eV": -0.1}, "Se 4p": {"electrons_per_atom": 4.7, "centre_eV": -3.78, "lower_mark_eV": -5.0, "upper_mark_eV": -2.8}}, "states_at_the_fermi_level_per_eV_per_atom": 0.26, "mean_states_per_eV_per_atom_in_ranges_from_the_fermi_level": {"−1.5 to 0 eV": 0.25, "−0.3 to 0 eV": 0.62, "0 to 0.3 eV": 0.43, "0 to 1.5 eV": 1.62}, "shares_at_the_fermi_level_percent": {"Pa 5f": 52, "Pa 6d": 17, "Ce 4f": 14, "Ce 5d": 8, "Se 4p": 5, "the rest": 3}, "states_at_the_fermi_level_per_eV_per_atom_of_its_element": {"Ce 5d": 0.17, "Ce 4f": 0.29, "Pa 6d": 0.36, "Pa 5f": 1.09, "Se 4p": 0.027}}, "structure": {"cell": {"a": 6.994, "b": 4.123, "c": 7.26, "beta": 109.93}, "sites": [["Li", "1a", 0, 0, 0], ["Li", "1f", 0, 0.5, 0.5], ["Ce", "1e", 0.5, 0.5, 0], ["Pa", "1g", 0.5, 0, 0.5], ["Se", "2m", 0.2397, 0, 0.7367], ["Se", "2n", 0.2396, 0.5, 0.25]], "relaxed_in": "r²SCAN", "starting_structure": "a calculated one from the Alexandria database"}, "ground_state": {"method": "r²SCAN", "program": "our DFT code", "energy_above_hull_meV_per_atom": 40, "magnetic_order": "ferromagnetic", "kind_of_order_is_decided_in_this_method": false}, "notes_on_the_results": {"notes": ["Part of Ce 5d lies far down, among the s bands, which pull its lower mark down to −11.7 eV, and can pull its centre too, which comes out at −4.47 eV, so neither is given as a value.", "Part of Pa 6d lies far down, among the s bands, which pull its lower mark down to −13.0 eV, and can pull its centre too, which comes out at −4.84 eV, so neither is given as a value.", "Within 1.5 eV of the Fermi level the density of states, per eV and atom and averaged over about 0.1 eV, is highest (3.64) at +1.40 eV. Unaveraged, it is under 0.002, as in a gap or a very light band, from about −2.37 to −0.67 eV.", "The remaining notes are on the crystal's structure and ground state.", "The ground state's moments on protactinium are the spins alone, without the orbital moments that spin–orbit coupling brings. The real moments on protactinium, and their order, may be quite different, or they may vanish.", "The magnetic order is undecided, since the lowest states are too close to rank with confidence.", "Spin–orbit coupling takes the ground state's density of states at the Fermi level from 0.26 to 0.44 per eV per atom."]}, "run_times": {"this_property": ["Our DFT code, r²SCAN single point with density of states (8 atoms, 270 k-points, 1,600-point k-mesh for the density of states, spin-polarised): 2.9 min on 16 vCPUs (Intel Xeon)."]}}